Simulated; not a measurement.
{"guest": "Cl", "face": "γ-TiAl(110)", "about": "Cl in place of Ti, from the face inwards. That bears on whether it gathers at the face of a growing film of TiAl, or is buried in it. The face was cut from the crystal with a = 2.81, c = 4.06 Å, with Al outermost. Its indices are those of the usual four-atom cell, whose a is √2 times that one. In r²SCAN+rVV10 a thinner clean slab has a lower magnetic state, which isn't used.", "method": "Plane-wave PAW DFT in VASP 6.6.1, with its usual datasets at 450 eV. rev-vdW-DF2 made the structures, from the proposals of the learned potential PET-MAD. RPBE, BEEF-vdW and r²SCAN+rVV10 are single points on those, with all lengths scaled to each one's own lattice. The face is an ideal one, in a small cell with no other defect, and energies are electronic unless they say otherwise. The slab is Al30Ti24, 11.2 Å thick with its lowest 18 atoms held, in a cell of 0.68 nm² by 24.7 Å. Its k-mesh is 3×3 for structures and 4×4 shifted for energies, which are extrapolated from a Gaussian smearing of 0.2 eV, and have a dipole correction. The slab's runs have no spin, and each state was tested for a magnet from one start in rev-vdW-DF2. Against rev-vdW-DF2's, lengths are +1.2% in RPBE, +0.4% in BEEF-vdW, +0.0% in r²SCAN+rVV10. The guest is counted from HCl less ½ H2, in the gas, and the atom that it replaces from solid Ti, which needn't be in equilibrium with this compound.", "search": "One Ti atom was replaced in each of 2 of its planes. At each site, PET-MAD relaxed 32 starts up to 1.5 Å off the site, and DFT the lowest one or two that stayed within 2.4 Å of it and left the other atoms on theirs. Any structure in which whole planes of the film had slid was set aside, even if lower, since these values are for the unfaulted film. The guest may be lower between the atoms, on top of the face, or where a neighbour has filled the site, none of which is sought here, and nor is any barrier.", "known_errors": ["Our check against measurements, mostly quoted ones, had only lone atoms in pure metals, with no halogen and only two on a lattice site. It added the interstitials' zero-point energies. For the deepest H's energy against the enthalpy of solution in the bulk, in 14 cases (H), rev-vdW-DF2 was off by a mean 0.11 eV (24% of their mean size), and by 21% in the changes between them, which met our mark. The first figure is 42% in RPBE, 52% in BEEF-vdW and 23% in r²SCAN+rVV10. For the face's state against the deepest, beside the enthalpy of segregation, in 15 cases (C, S, Si and H), rev-vdW-DF2 was off by a mean 0.29 eV (23% of their mean size), and by 56% in the changes between them, which missed our mark. The first figure is 25% in RPBE, 25% in BEEF-vdW and 30% in r²SCAN+rVV10. Those on a lattice site were off by 0.70 eV (50%) and 0.75 eV (79%), against measurements that we had marked beforehand as weak.", "In random samples, the differences between a case's states and tops moved by a mean 0.01 eV (1% of their mean size) and at most 0.10 eV, in 174 cases, with two more k-points each way in rev-vdW-DF2. Lone atoms' formation energies then moved by a mean 0.01 eV (1% of their mean size) and at most 0.14 eV, in 171 cases. The Bader charges' grid wasn't tested.", "Our DFT code, a second code with its own datasets, differed on the energies between states and tops by a mean 0.02 eV (1% of their mean size) and at most 0.14 eV, in 122 cases, and in r²SCAN+rVV10 by a mean 0.02 eV (1% of their mean size) and at most 0.15 eV, in 122 cases. It didn't repeat the formation energies.", "On lattice sites, a larger slab moved those differences in rev-vdW-DF2 by a mean 0.11 eV (13% of their mean size) and at most 0.53 eV, in 18 cases, and the formation energies by a mean 0.09 eV (5% of their mean size) and at most 0.59 eV, in 20 cases.", "Between the atoms, a larger slab moved those differences in rev-vdW-DF2 by a mean 0.08 eV (4% of their mean size) and at most 0.37 eV, in 9 cases, and the formation energies by a mean 0.05 eV (4% of their mean size) and at most 0.20 eV, in 9 cases.", "With three times the starts, on the same potential, 1 of 119 states and 1 of 15 tops were new or over 0.05 eV lower."], "sites": [{"site_under_the_outermost_atoms_Å": 1.3, "outcome": "No minimum was found with the guest on that site. DFT's starts ended 2 with the guest over 2.4 Å from the site."}, {"site_under_the_outermost_atoms_Å": 4.2, "the_guest_lies": "in the site", "formation_energy_eV": {"rev-vdW-DF2": 1.98, "RPBE": 2.68, "BEEF-vdW": 2.45, "r²SCAN+rVV10": 2.43, "range": "0.70 eV, 29% of their mean size", "signs": "agree"}, "in_rev-vdW-DF2": {"move_off_the_site_Å": 0.02, "height_over_the_clean_face's_outermost_atoms_Å": -4.18, "nearest_neighbours_Å": {"Ti": [2.52, 2.54, 2.63, 2.64], "Al": [2.93, 2.93, 2.94, 2.94, 2.99, 2.99, 2.99, 3.0]}, "bader_charge_e": -0.97, "largest_move_of_a_film_atom_Å": 0.32, "it_and_its_neighbours_Å": "Cl 0.00 0.00 -4.18; Ti 0.00 0.00 -6.69; Ti 0.00 -0.01 -1.64; Ti -0.88 2.48 -4.16; Ti 0.88 -2.49 -4.16; Al 1.53 2.07 -5.57; Al -1.53 -2.07 -5.57; Al -2.49 0.67 -5.59; Al 2.49 -0.68 -5.59; Al 1.55 2.08 -2.69; Al -2.50 0.67 -2.68; Al -1.55 -2.09 -2.70; Al 2.51 -0.68 -2.68"}}], "run_times": ["rev-vdW-DF2 single points on a crystal at several volumes in VASP, 2 runs (2 atoms): 267 to 539 s each on 16 vCPUs (AMD EPYC, Intel Xeon).", "RPBE single points on a crystal at several volumes in VASP, 2 runs (2 atoms): 44 to 63 s each on 16 vCPUs (AMD EPYC).", "BEEF-vdW single points on a crystal at several volumes in VASP, 2 runs (2 atoms): 256 to 542 s each on 16 vCPUs (AMD EPYC, Intel Xeon).", "r²SCAN+rVV10 single points on a crystal at several volumes in VASP, 2 runs (2 atoms): 143 to 160 s each on 16 vCPUs (AMD EPYC).", "a search with the learned potential PET-MAD, 3 runs (54 atoms): 42 to 67 s each on 16 vCPUs (AMD EPYC).", "rev-vdW-DF2 relaxation of a slab in VASP, with the learned potential PET-MAD choosing the steps, 5 runs (54 atoms): 562 to 2,769 s each on 16 vCPUs (AMD EPYC, Intel Xeon).", "rev-vdW-DF2 single point on a slab in VASP, with Bader's charges by critic2, 2 runs (54 atoms): 520 to 651 s each on 16 vCPUs (AMD EPYC).", "RPBE, BEEF-vdW and r²SCAN+rVV10 single points on a slab in VASP, 2 runs (54 atoms): 1,744 to 2,292 s each on 16 vCPUs (AMD EPYC).", "rev-vdW-DF2 test for spin in VASP, 2 runs (54 atoms): 1,350 to 1,442 s each on 16 vCPUs (AMD EPYC).", "rev-vdW-DF2 relaxation of a molecule, and its single points in four functionals, in VASP, 2 runs (2 atoms): 132 to 182 s each on 16 vCPUs (AMD EPYC)."]}